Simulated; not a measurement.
{"formula": "Mg3ZnO4", "space_group": "Pm-3m", "property": "point defect", "of": {"defect": "interstitial O"}, "method": {"name": "HSE06 supercell at one k-point, with the atoms held where r²SCAN left them after a search in PBEsol, and corrected for its size", "program": "VASP 6.6.1, with our DFT code for the band gap and the permittivities, and pydefect 0.10.1 for the correction", "known_error": "This sort of defect wasn't checked systematically, but donors' levels deeper than 0.1 eV were 0.3 eV from measured ones on average, and anion vacancies' 0.5 eV."}, "notes": ["Charges from 0 to −2 were calculated, in a supercell of 96 atoms whose images lie 10.3 Å apart. There, at one mean-value k-point, away from Γ, VASP relaxed seven defect structures with PBEsol, and then, with r²SCAN, the best at each charge that the defect held. A relaxation stops, often at its first step in the second functional, once it is predicted to gain under 4 meV more in the first or 8 meV in the second, and that gain is counted. One that runs out of steps may have up to 50 meV left. The size correction (after Kumagai and Oba) uses a static permittivity of 12.3.", "Only its likeliest places were calculated, so a lower one may have been missed. Only the nearest neighbours are listed, so longer bonds may be left out.", "The remaining notes are on the crystal's structure and ground state.", "The gap in r²SCAN is typically 20 to 30% too narrow, by our tests."], "caution": "Some of these results are doubtful; see the notes after them.", "values": {"host_band_gap_eV": 4.2, "stable_charges": [0, -2], "further_charges_may_be_stable": true, "transition_levels": [{"charges": "0/-2", "above_valence_band_eV": 3.73, "below_conduction_band_eV": 0.47}]}, "structure": {"cell": {"a": 4.223}, "sites": [["Mg", "3c", 0, 0.5, 0.5], ["Zn", "1a", 0, 0, 0], ["O", "1b", 0.5, 0.5, 0.5], ["O", "3d", 0.5, 0, 0]], "relaxed_in": "r²SCAN", "starting_structure": "a calculated one from the Materials Project"}, "ground_state": {"method": "r²SCAN", "program": "our DFT code", "energy_above_hull_meV_per_atom": 22, "magnetic_order": "none"}, "notes_on_the_results": {"notes": ["VASP then ran HSE06 on three of the defect's structures and on the perfect cell, with the atoms held. Those are the states that were stable in r²SCAN or might become so, and the hybrid hasn't tested any other charge. The valence-band top is the perfect cell's highest level, moved by r²SCAN's step from its k-point to the true top, and the gap of 4.2 eV is HSE06's by our DFT code.", "As the Fermi level rises through the gap, the defect's charge goes from 0 to −2. (0/−2) lies 3.73 eV above the valence-band top and 0.47 eV below the conduction-band bottom. It takes more than one electron at once (negative U), and there the charge −1 lies 0.23 eV higher. No positive state was found to be stable in the gap.", "Counting from the valence-band top, the study from r²SCAN's energies, in the same gap, has (0/−2) at 3.71 eV.", "At a charge of −2, it has 1 Zn at 1.81 Å and 3 Mg at 1.86 Å. At a charge of 0, it has 1 O at 1.45 Å, and one O atom has moved 0.7 Å away from it.", "At a charge of 0, HSE06 leaves a force of 1.6 eV/Å, net of any in the perfect cell, on an atom, so that state might gain up to some tenths of an eV by relaxing.", "No run was made at a positive charge, since the search stops where PBEsol shows no level of the defect's own for more holes, so such a state isn't ruled out.", "HSE06 often makes so wide a gap too narrow, by a few tenths of an eV or, in the widest, by over 2 eV, so levels may lie further from one edge or both than is given, and one just inside the true gap may be missed."]}, "run_times": {"this_property": ["Our DFT code, r²SCAN single point (8 atoms, 128 k-points): 4 s on 4 vCPUs (AMD EPYC).", "Our DFT code, HSE06 single point with band energies (8 atoms, 5×5×5 k-mesh, bands at 1 k-point): 11 s on 16 vCPUs (AMD EPYC).", "Our DFT code, r²SCAN single point with band energies (8 atoms, 256 k-points, bands at 4 k-points): 3 s on 4 vCPUs (Intel Xeon 6975P-C).", "Our DFT code, r²SCAN DFPT Γ-point phonons, permittivity and Born charges with their ground state (8 atoms, 128 k-points, further k-points of its own for the field's response): 25 s on 4 vCPUs (Intel Xeon 6975P-C).", "pydefect, finite-size charge corrections, 7 runs: 2 s each on 4 vCPUs, summing to 14 s.", "Its runs, timed or not, include those on the perfect crystal, and the semilocal search for the defect's structures."]}}